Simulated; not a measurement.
{"formula": "Sc3Ni20P6", "space_group": "Fm-3m", "property": "Bader charges", "method": {"name": "r²SCAN, with Bader's analysis of the density", "program": "our DFT code", "known_error": "In our tests on over 100 crystals, our DFT code's and VASP's mean charges of an element differed by 0.01 e in the median, and by about 0.3 e at most, in perchlorates, where our DFT code's match a calculation with all the electrons."}, "notes": ["Sites are numbered by element in the order of the structure's list, and are given only where an element's atoms differ by 0.05 e or more.", "A Bader charge is not an oxidation state: in a salt it's usually smaller, and in an alloy it also counts how the atoms share the space.", "Our own script averages the atoms' charges, and gives any maximum of the density on a bond between two like atoms of a non-metal or metalloid to those atoms.", "Electrons between the atoms, as in an electride, count as an atom's unless the density has a maximum there."], "structure": {"cell": {"a": 11.051}, "sites": [["Sc", "4a", 0, 0, 0], ["Sc", "8c", 0.25, 0.25, 0.25], ["Ni", "32f", 0.3846, 0.3846, 0.3846], ["Ni", "48h", 0, 0.1756, 0.1756], ["P", "24e", 0.2618, 0, 0]], "relaxed_in": "r²SCAN", "starting_structure": "a calculated one from the Alexandria database"}, "values": {"mean_charges_e": {"Sc": 1.63, "Ni": -0.1, "P": -0.48}, "charges_of_unlike_sites_e": {"Ni1": 0.0, "Ni2": -0.17}, "mean_basin_volumes_Å3": {"Sc": 10.1, "Ni": 11.7, "P": 12.2}}, "ground_state": {"method": "r²SCAN", "program": "our DFT code", "energy_above_hull_meV_per_atom": 11, "magnetic_order": "none"}, "run_times": {"this_property": ["Our DFT code, r²SCAN single point with Bader charges (29 atoms, 7×7×7 k-mesh): 42 s on 16 vCPUs (Intel Xeon)."]}}